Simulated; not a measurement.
{"formula": "TlOBr", "space_group": "Pmmn", "property": "spin–orbit splittings at the band edges", "method": {"name": "r²SCAN with spin–orbit coupling", "program": "dft", "known_error": "In our tests on 11 semiconductors with no atom heavier than tellurium, r²SCAN's split-off energies were typically 5% under the measured ones (in Carrier and Wei, arXiv:cond-mat/0403409), while its gaps are usually too narrow, and its spin splittings have had only one test against measurement (Sakano et al., arXiv:1205.3005)."}, "notes": ["The bands, and so the gap, were made self-consistent with spin–orbit coupling, with no atom moved.", "The crystal has an inversion, which with time reversal keeps every level twofold, so no band's spins are split.", "Coordinates of k are in the reciprocal axes of the conventional cell."], "caution": "The crystal's structure or ground state is in some doubt; see the notes after the results.", "values": {"r²SCAN_gap_without_the_coupling_eV": 1.03, "r²SCAN_gap_with_the_coupling_eV": 0.96, "valence_top_at": "zone-boundary point k = (0, 0, 0.5)", "conduction_bottom_at": "Γ", "valence_spin_splitting_meV": 0, "valence_spin_splitting_coefficient_α_eV_Å": 0, "conduction_spin_splitting_meV": 0, "conduction_spin_splitting_coefficient_α_eV_Å": 0}, "structure": {"origin_choice": 2, "cell": {"a": 3.779, "b": 4.164, "c": 8.723}, "sites": [["Tl", "2a", 0.25, 0.25, 0.1227], ["Br", "2b", 0.25, 0.75, 0.6496], ["O", "2b", 0.25, 0.75, 0.0372]], "relaxed_in": "r²SCAN+rVV10", "starting_structure": "a calculated one, made by putting other elements into a structure from the Materials Project or the Crystallography Open Database and relaxing it with the learned potential PET-OMat"}, "ground_state": {"method": "r²SCAN+rVV10", "program": "dft", "energy_above_hull_meV_per_atom": 0, "magnetic_order": "none"}, "notes_on_the_results": {"notes": ["Without the coupling, neither edge is a threefold level that lies clear of the other bands, so no split-off energy is given.", "The remaining notes are on the crystal's structure and ground state.", "Learned potentials relaxed some other structures of this formula and put them higher, and DFT didn't calculate them, so one may still be lower.", "At its size, the gap in r²SCAN+rVV10 is typically 20 to 40% too narrow, by our tests, and can be under half the real one."]}, "run_times": {"this_property": ["r²SCAN single point, 2 runs (6 atoms): 7 s (64 k-points) and 9 s (252 k-points) on 4 vCPUs (Intel Xeon).", "r²SCAN single point with band energies, 2 runs (6 atoms, 64 k-points): 9 s (bands at 28 k-points) and 14 s (bands at 105 k-points) on 4 vCPUs (Intel Xeon).", "r²SCAN+SOC single point with band energies (6 atoms, 64 k-points, with a search for the band edges over many further k-points): 13 s on 16 vCPUs (Intel Xeon).", "Together these used 6.1 vCPU-minutes."]}}